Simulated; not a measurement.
{"formula": "Pb2ZrTiO6", "space_group": "Cm", "property": "dielectric response", "method": {"name": "r²SCAN perturbation theory, at 0 K", "program": "dft", "known_error": "In our tests of r²SCAN on salts of Pb or Bi, without spin–orbit coupling, the static permittivity was typically 17% from the measured one and up to 68% (12 crystals), and no electronic permittivity under 10 was compared with a measurement."}, "notes": ["r²SCAN can greatly overstate the polar distortion of a salt of Pb or Bi, and the frequencies and the static permittivity may then be well off.", "The indices and the reflectance, at normal incidence, hold well below the gap and above the vibrations, and the polarisability is by Clausius and Mossotti's relation. A single permittivity is a mean over directions, and the single index and the reflectance follow from the mean electronic permittivity. The principal indices are listed lowest first, and the birefringence is their spread.", "Tensors have x along a and y in the plane of a and b, and a Born tensor is that of the atom at its site's listed position, with a row for each direction of the field. An element's sites are numbered in the structure's order.", "The listed frequencies are harmonic, at Γ and transverse, with each degenerate set given once. Stability away from Γ wasn't calculated.", "The static permittivity is for a cell that keeps its shape, so it leaves out any part from a piezoelectric strain.", "The remaining notes are on the crystal's structure and ground state.", "In a wide-gap oxide of Ti, V, Nb, Ta, Mo or W, the gap in r²SCAN is typically 0 to 15% below the measured edge of absorption, by our tests.", "With spin–orbit coupling a gap in r²SCAN is usually too narrow, so it needn't be nearer the real one than the gap without."], "caution": "The crystal's structure or ground state is in some doubt; see the notes after the results.", "values": {"static_permittivity": 89.0, "electronic_permittivity": 5.79, "ionic_permittivity": 83.2, "refractive_index": 2.41, "principal_refractive_indices": [2.321, 2.435, 2.459], "birefringence": 0.137, "reflectance_below_the_gap": 0.17, "electronic_polarisability_Å3_per_formula_unit": 20.3, "static_permittivity_tensor": [[26.2, 0, 26.2], [0, 89.1, 0], [26.2, 0, 152]], "electronic_permittivity_tensor": [[5.41, 0, 0.1], [0, 6.04, 0], [0.1, 0, 5.91]], "born_charges_e": [{"site": "Pb1", "mean": 3.49, "tensor": [[3.29, 0, 0.21], [0, 3.57, 0], [0.01, 0, 3.62]]}, {"site": "Pb2", "mean": 3.49, "tensor": [[3.26, 0, -0.15], [0, 3.49, 0], [0.03, 0, 3.73]]}, {"site": "Zr", "mean": 5.94, "tensor": [[5.78, 0, 0.18], [0, 6.1, 0], [0.14, 0, 5.95]]}, {"site": "Ti", "mean": 5.23, "tensor": [[4.21, 0, 0.2], [0, 6.05, 0], [0.29, 0, 5.43]]}, {"site": "O1", "mean": -3.06, "tensor": [[-2.57, 0, 0.09], [0, -1.96, 0], [0.06, 0, -4.66]]}, {"site": "O2", "mean": -3.04, "tensor": [[-2.54, 0, -0.47], [0, -1.9, 0], [-0.44, 0, -4.67]]}, {"site": "O3", "mean": -2.9, "tensor": [[-2.51, 0.93, -0.02], [1.22, -4.05, 0.23], [-0.06, 0.24, -2.14]]}, {"site": "O4", "mean": -3.13, "tensor": [[-3.21, 1.23, -0.01], [1.2, -3.62, 0.19], [0.02, 0.18, -2.55]]}], "infrared_active_frequencies_cm-1": [33, 54, 74, 77, 99, 137, 141, 161, 176, 210, 219, 237, 246, 268, 275, 305, 313, 313, 334, 349, 468, 496, 515, 529, 563, 605, 718], "permittivity_that_each_adds": [0.03, 43.4, 0.01, 21.7, 0.11, 0.27, 1.2, 1.19, 0.4, 5.71, 0.57, 1.18, 1.17, 0.88, 0.15, 0.02, 1.32, 0.05, 0.06, 1.44, 0.02, 0.16, 0.95, 0.76, 0.2, 0.23, 0.0], "other_optical_frequencies_cm-1": [], "highest_polar_longitudinal_frequency_cm-1": 722}, "measured": ["Measured on PbZr0.5Ti0.5O3 (perovskite, P4mm): electronic permittivity 5.64 (film, spectroscopic ellipsometry).", "Measured on PbZr0.5Ti0.5O3 (alloy, P4mm): refractive index 2.54 (film, ellipsometry at 633 nm).", "Measured on PbZr0.5Ti0.5O3 (alloy, P4mm): static permittivity 641 (298 K, capacitance bridge).", "Measured on PbZr0.5Ti0.5O3 (alloy): static permittivity 625 (bulk ceramic).", "Measured on PbZr0.5Ti0.5O3 (alloy): static permittivity 1800."], "structure": {"cell": {"a": 5.962, "b": 5.804, "c": 7.983, "beta": 90.44}, "sites": [["Pb", "2a", 0, 0, 0], ["Pb", "2a", 0.001, 0, 0.5207], ["Zr", "2a", 0.4454, 0, 0.2727], ["Ti", "2a", 0.4693, 0, 0.7731], ["O", "2a", 0.3984, 0, 0.0136], ["O", "2a", 0.4001, 0, 0.5399], ["O", "4b", 0.1559, 0.2506, 0.7797], ["O", "4b", 0.1641, 0.2363, 0.2844]], "relaxed_in": "r²SCAN", "starting_structure": "a calculated one from the Alexandria database"}, "ground_state": {"method": "r²SCAN", "program": "dft", "energy_above_hull_meV_per_atom": 29, "magnetic_order": "none"}, "notes_on_the_results": {"notes": ["Of the 83.2 that the ions add to the mean permittivity, 43.4 comes from the vibration at 54 cm⁻¹ (kinetic energy 49% O, 34% Pb and 11% Zr) and 21.7 from that at 77 cm⁻¹ (48% O, 34% Pb and 13% Zr). The polar vibrations' mean frequency, weighted by what each adds and taken over inverse squares, is 66 cm⁻¹.", "The lowest optical vibration's kinetic energy is 95% Pb, and the highest one's 99% O.", "The remaining notes are on the crystal's structure and ground state.", "Another structure of this formula, one from the Materials Project in space group P4mm, lies 8 meV per atom below the crystal."]}, "run_times": {"this_property": ["r²SCAN DFPT Γ-point phonons, permittivity and Born charges with their ground state (10 atoms, 64 k-points, further k-points of its own for the field's response): 21 s on 16 vCPUs (AMD EPYC).", "r²SCAN DFPT Γ-point phonons with their ground state (10 atoms, 300 k-points): 40 s on 16 vCPUs (AMD EPYC).", "Together these used 16 vCPU-minutes."]}}